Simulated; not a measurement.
{"formula": "PO2F", "space_group": "P2_12_12_1", "property": "lattice thermal conductivity", "of": {"temperature_K": 600}, "method": {"name": "the phonons' Boltzmann equation with three-phonon, four-phonon and isotope scattering, and wave-like tunnelling between branches, on forces from r²SCAN+rVV10", "program": "The DFT code, phono3py 4.13 and FourPhonon 1.3, with our own scripts for the force constants", "known_error": "In our tests near 300 K, some in PBEsol, crystals that were too anharmonic for this method or had imaginary modes came out at 0.3 to 4 times the measured value."}, "notes": ["The crystal is taken as perfectly ordered, and any mixing of its elements on one kind of site, as in a solid solution, would usually lower the conductivity, and greatly if their masses differ widely.", "An element's sites are numbered in the order in which the structure lists them.", "Wavevectors q are in the reciprocal axes of the conventional cell.", "The remaining notes are on the crystal's structure and ground state.", "The gap in r²SCAN+rVV10 is typically 20 to 30% too narrow, by our tests."], "caution": "Some of these results are doubtful; see the notes after them.", "structure": {"cell": {"a": 4.597, "b": 4.745, "c": 8.902}, "sites": [["P", "4a", 0.3104, 0.1588, 0.0941], ["O", "4a", 0.134, 0.2812, 0.9558], ["O", "4a", 0.2365, 0.2608, 0.2421], ["F", "4a", 0.2192, 0.158, 0.5698]], "relaxed_in": "r²SCAN+rVV10", "starting_structure": "a calculated one from the Open Quantum Materials Database"}, "values": {"conductivity_W_per_m_K": null}, "ground_state": {"method": "r²SCAN+rVV10", "program": "dft", "energy_above_hull_meV_per_atom": 15, "magnetic_order": "none"}, "notes_on_the_results": {"notes": ["The conductivity isn't settled, since the calculation gives its phonons a mean width of 31.4% of their frequencies, counting none as over 100%, which is too wide for the method, whose limit is 8%. That width may be the method's error, since the crystal has stiff bonds, with phonons up to 1425 cm⁻¹, and where such bonds swing, as in a molecular ion, this method can overstate four-phonon scattering. Without four-phonon scattering, whose calculated rates are unsure once they are so high, the mean width would be 3.1%. The fitted force constants give no imaginary phonon.", "Much of the heat would pass by tunnelling between modes, which this method overestimates in a crystal of weakly bound layers, chains or molecules. The solution itself came to 1.76 W/(m K), as a mean over directions. That and the figures below may be far off, and count as no values. In our tests, crystals that were too anharmonic mostly came out at 0.4 to 0.9 times their measured conductivities, but CuI at 4 times. The force constants were fitted to the forces in 86 randomly displaced supercells, with Born charges found by perturbation theory with r²SCAN.", "By direction, the solution came to 2.62 W/(m K) along a, 1.14 along b and 1.52 along c. The lowest isn't settled, since much of it is tunnelling between modes, which this method overestimates across weakly bound layers or chains. The middle principal value, 1.52, may be too high, since 91% of it is tunnelling between modes, which this method overestimates across weakly bound chains or molecules.", "The heat capacity is 2.88 MJ/(m³ K). In displacements as large as classical thermal motion's, the cubic forces are 19% of the harmonic ones. The strongest bonds set that figure, which says little of a loosely held atom. Over all the modes, most of which carry little heat, the phonons' widths are on average 31.4% of their frequencies, and would be 3.1% without four-phonon scattering. Four-phonon collisions make 47% of the scattering of those that carry the heat.", "Half of the heat is carried by phonons below 472 cm⁻¹, and nine tenths below 751, in a spectrum that reaches 1425 and whose widest gap runs from 1156 to 1354. Half is carried by free paths of over 0.85 nm, in modes that hold 8.1% of the heat capacity. Half is carried by phonons that are faster than 2.9 km/s, and half by those that live longer than 0.27 ps. These medians follow whichever modes still carry the heat, so more scattering can raise them.", "By frequency, in steps of 200 cm⁻¹ from zero, the shares of the heat are 14, 20, 33, 25, 2 and 6%. By branch, counted from the lowest at each wavevector, the first 6 carry 5, 5, 2, 0, 0 and 0%, and the other 42 together 87%.", "These are the 8 modes with the largest shares of the heat on this mesh of 495 wavevectors, each with its number of equivalent wavevectors, its frequency, speed and lifetime, and their joint share: branch 2 at q = (0, 1/9, 0), ×2, 21 cm⁻¹, 2.5 km/s, 4.2 ps, 0.8%; branch 1 at q = (1/11, 0, 0), ×2, 17 cm⁻¹, 2.9 km/s, 3.4 ps, 0.6%; branch 2 at q = (1/11, 0, 0), ×2, 22 cm⁻¹, 2.9 km/s, 3.1 ps, 0.6%; branch 42 at q = (1/11, 1/9, 0), ×4, 1049 cm⁻¹, 12 km/s, 0.18 ps, 0.5%; branch 3 at q = (0, 0, 1/5), ×2, 29 cm⁻¹, 3.6 km/s, 1.5 ps, 0.5%; branch 1 at q = (1/11, 1/9, 1/5), ×8, 28 cm⁻¹, 2.3 km/s, 1.2 ps, 0.5%; branch 1 at q = (0, 1/9, 0), ×2, 17 cm⁻¹, 2.2 km/s, 3.6 ps, 0.5%; branch 2 at q = (1/11, 0, 1/5), ×4, 28 cm⁻¹, 2.5 km/s, 1.6 ps, 0.5%. The modes nearest Γ also stand for the longer waves that the mesh misses, so their shares, and those of the lowest frequencies, depend on the mesh. The four-phonon rates are sampled at random, so the lifetime and share of a mode that is scattered mostly that way can be far off.", "It would be 81% higher without four-phonon scattering, the same with one isotope of each element, and 2% lower by relaxation times, which treat every collision as resisting the flow. Tunnelling between modes gives 63% of it, or 1.1 W/(m K), which is left out of the shares of the heat above. In grains of 100 nm, whose walls scatter every phonon, it is 1.75 W/(m K), or 99% as much. That includes 1.1 W/(m K) of tunnelling, which was calculated again with the walls' scattering added to the modes' widths. Of the heat in those grains, tunnelling aside, half is carried below 473 cm⁻¹ and nine tenths below 754, and the lowest three branches carry 12%. Tunnelling isn't calculated again for the mean values without four-phonon scattering and with one isotope of each element, but is held at 1.1 W/(m K).", "By the fitted force constants, the lowest optical mode at Γ is 58 cm⁻¹, with 75% of its kinetic energy on O (43% on O2 and 32% on O1), 13% on F and 12% on P; and the lowest mode of the waves that double the cell, at q = (0, 0, 1/2), is 40 cm⁻¹, moving the atoms mostly along b, with 38% of its kinetic energy on O (25% on O1 and 14% on O2), 37% on P and 25% on F. Under 40 cm⁻¹ the fit can be off by tens of cm⁻¹, and can hide a weak instability. A mode can be low because its atoms are heavy, so these shares needn't show which atom is held most loosely.", "At 600 K its phonons are strongly damped. Heat then also shifts their frequencies, which is left out, and can change the value by a third or more. The widths and the four-phonon share may be too high, and the conductivity too low, since the crystal has stiff bonds, with phonons up to 1425 cm⁻¹, and where such bonds swing, as in a molecular ion, this method can overstate four-phonon scattering.", "A separate calculation of its harmonic spectrum, by frozen waves, found no imaginary mode at its own wavevectors.", "The remaining notes are on the crystal's structure and ground state.", "The crystal's relaxation moved far from the starting structure."]}, "run_times": {"this_property": ["Drawing of randomly displaced supercells: 2 s on 4 vCPUs (Intel Xeon).", "r²SCAN+rVV10 single point, 88 runs: from 5 s (48 atoms, 2×2×2 k-mesh) to 18 s (80 atoms, 2×2×2 k-mesh) on 16 vCPUs, summing to 11 min.", "r²SCAN+rVV10 single point, 2 runs (48 atoms, 6 k-points): 12 to 14 s each on 4 vCPUs.", "r²SCAN DFPT permittivity and Born charges with their ground state (16 atoms, 48 k-points, further k-points of its own for the field's response): 12 s on 16 vCPUs (AMD EPYC).", "phono3py and FourPhonon, phonon Boltzmann transport with three-phonon scattering and randomly sampled four-phonon processes, after a fit of force constants to given forces (16 atoms, 495 three-phonon q-points): 3.5 min on 16 vCPUs (AMD EPYC).", "Together these used 4.1 vCPU-hours."]}}